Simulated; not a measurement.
{"series": "the O 1s line of O that is bonded to two Si and one Hf at an interface, from that of the amorphous HfO₂ there, by the stack", "what_changes": "the stack, and the atom's own place and strain", "about": "These values are gathered from the members' own records, and the series may have further members that aren't given here. A pair of members is compared in the methods that have both. The methods disagree on it if two put it in opposite orders, each by more than any stated margin, and it's otherwise too close to tell if one is within that margin. Signs are counted likewise. A percentage is null where the mean size is within the margin. Agreement between methods doesn't show that they're right.", "quantities": [{"quantity": "its shift, in eV", "methods_and_checks": [{"for": ["O105 in a stack of HfO₂ on Si(001), 0.3 Å into the amorphous HfO₂ from interface 1", "O106 in a stack of HfO₂ on Si(001), at interface 1"], "about": "XPS binding energies by ΔSCF in VASP 6.6.1, with plane waves to 420 eV and PAW potentials, in the screened hybrid HSE06, the meta-GGA r²SCAN and the GGA PBEsol, each self-consistent. A binding energy is the total energy with one core electron taken from one atom, less the ground state's, with the atoms held. The valence electrons relax about the hole. The hole is spherical and has no spin, and the other core electrons are frozen, so there are no multiplets, spin–orbit splittings, satellites or widths. The structures were relaxed beforehand in our DFT code's HSE06. The runs have the one k-point (¼, ¼, ¼). The electron leaves the cell, and the hole's periodic images are removed by this study's own solution of Komsa and Pasquarello's model, with the layers' calculated optical permittivities. That leaves a lone hole at its nearest interface, with the thick layer on each side going on for ever, and with any layer of under 8.5 Å between them as it is. No layer has free carriers. Each binding energy is calculated as a difference from the same line in a gas, and put on an absolute scale by the measured O 1s at 539.9 eV in H₂O (as given in Huang, J. Chem. Theory Comput., 20, 7990, 2024). A shift uses no measured value. The valence edge of Si is its bulk's, at the layer's middle in the clean stack, in each functional's own bands, and a crystal's includes spin–orbit coupling. Its distance from this cell's last filled level is our DFT code's, with r²SCAN's for PBEsol. A measurement from the Fermi level is higher by that level's height over the edge. Against measurements, this study's HSE06 values (r²SCAN's at metals) were off on average by 0.32 eV (28.4%) in 55 shifts of atoms at interfaces or defects (with the right sign in 50 of the 51 of 0.3 eV or more), 0.33 eV (12.1%) in 16 shifts between layers (with the right sign in 16 of the 16 of 0.3 eV or more) and 0.42 eV (42% of a typical shift of 1 eV) in 38 lines counted from another element's or from a metal's Fermi level. Our marks are 25% with nine right signs in ten for each of the first two groups, and 0.5 eV for the third. By those, the first misses. Without GeO₂'s values, whose miss led us to change Ge's PAW file, the first group was 0.29 eV (26.6%) off, and the first misses. 49 more measured values have no calculated one. A measured peak's assignment to a bonding is itself often inferred, and some were measured on another shell, as Ga's and Ge's 3d. Of the shifts in the first two groups, O's 12 were 0.50 eV (32.1%) off. As a test of the frozen core, HSE06's shifts between gas molecules were set against all-electron ΔSCF in PySCF: O 1s was, on average over 15 shifts, 0.02 eV (1%) off. Each value is one atom's, in one small model, and atoms of one bonding differ by a few tenths of an eV in a glass. The core is frozen but for the hole."}, {"for": ["O62 in a stack of amorphous HfO₂ on amorphous SiO₂, 1.4 Å into the amorphous SiO₂ from interface 2", "O79 in a stack of amorphous HfO₂ on amorphous SiO₂ (model 2), 0.6 Å into the amorphous SiO₂ from interface 1"], "about": "XPS binding energies by ΔSCF in VASP 6.6.1, with plane waves to 420 eV and PAW potentials, in the screened hybrid HSE06, the meta-GGA r²SCAN and the GGA PBEsol, each self-consistent. A binding energy is the total energy with one core electron taken from one atom, less the ground state's, with the atoms held. The valence electrons relax about the hole. The hole is spherical and has no spin, and the other core electrons are frozen, so there are no multiplets, spin–orbit splittings, satellites or widths. The structures were relaxed beforehand in our DFT code's HSE06. The runs have the one k-point (¼, ¼, ¼). The electron leaves the cell, and the hole's periodic images are removed by this study's own solution of Komsa and Pasquarello's model, with the layers' calculated optical permittivities. That leaves a lone hole at its nearest interface, with the thick layer on each side going on for ever, and with any layer of under 8.5 Å between them as it is. No layer has free carriers. Each binding energy is calculated as a difference from the same line in a gas, and put on an absolute scale by the measured O 1s at 539.9 eV in H₂O (as given in Huang, J. Chem. Theory Comput., 20, 7990, 2024). A shift uses no measured value. The valence edge of amorphous HfO₂ is its bulk's, at the layer's middle in the clean stack, in each functional's own bands, and a crystal's includes spin–orbit coupling. Its distance from this cell's last filled level is our DFT code's, with r²SCAN's for PBEsol. A measurement from the Fermi level is higher by that level's height over the edge. Against measurements, this study's HSE06 values (r²SCAN's at metals) were off on average by 0.32 eV (28.4%) in 55 shifts of atoms at interfaces or defects (with the right sign in 50 of the 51 of 0.3 eV or more), 0.33 eV (12.1%) in 16 shifts between layers (with the right sign in 16 of the 16 of 0.3 eV or more) and 0.42 eV (42% of a typical shift of 1 eV) in 38 lines counted from another element's or from a metal's Fermi level. Our marks are 25% with nine right signs in ten for each of the first two groups, and 0.5 eV for the third. By those, the first misses. Without GeO₂'s values, whose miss led us to change Ge's PAW file, the first group was 0.29 eV (26.6%) off, and the first misses. 49 more measured values have no calculated one. A measured peak's assignment to a bonding is itself often inferred, and some were measured on another shell, as Ga's and Ge's 3d. Of the shifts in the first two groups, O's 12 were 0.50 eV (32.1%) off. As a test of the frozen core, HSE06's shifts between gas molecules were set against all-electron ΔSCF in PySCF: O 1s was, on average over 15 shifts, 0.02 eV (1%) off. Each value is one atom's, in one small model, and atoms of one bonding differ by a few tenths of an eV in a glass. The core is frozen but for the hole."}], "members": [{"member": "O105 in a stack of HfO₂ on Si(001), 0.3 Å into the amorphous HfO₂ from interface 1", "HSE06": 1.31, "r²SCAN": 1.36, "PBEsol": 1.2}, {"member": "O106 in a stack of HfO₂ on Si(001), at interface 1", "HSE06": 1.79, "r²SCAN": 1.81, "PBEsol": 1.64}, {"member": "O62 in a stack of amorphous HfO₂ on amorphous SiO₂, 1.4 Å into the amorphous SiO₂ from interface 2", "HSE06": 2.16, "r²SCAN": 2.19, "PBEsol": 2.04}, {"member": "O79 in a stack of amorphous HfO₂ on amorphous SiO₂ (model 2), 0.6 Å into the amorphous SiO₂ from interface 1", "HSE06": 2.33, "r²SCAN": 2.37, "PBEsol": 2.26}], "agreement": {"margin": 0.1, "all methods": {"on_each_member's_sign": {"agree": 4, "disagree": 0}, "on_each_pair's_order": {"agree": 6, "disagree": 0}}, "r²SCAN against HSE06": {"on_each_member's_sign": {"agree": 4, "disagree": 0}, "on_each_pair's_order": {"agree": 6, "disagree": 0}, "mean_difference": 0.035, "mean_absolute_difference_as_percent_of_the_mean_size": 1.8, "mean_absolute_difference_in_changes_between_members_as_percent_of_their_mean_size": 2.9}, "PBEsol against HSE06": {"on_each_member's_sign": {"agree": 4, "disagree": 0}, "on_each_pair's_order": {"agree": 6, "disagree": 0}, "mean_difference": -0.113, "mean_absolute_difference_as_percent_of_the_mean_size": 5.9, "mean_absolute_difference_in_changes_between_members_as_percent_of_their_mean_size": 7.3}}}]}